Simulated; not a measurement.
{"property": "capture of carriers at a defect's level", "host": "monoclinic HfO₂", "formula": "HfO2", "space_group": "P2_1/c", "defect": "an interstitial Ru", "symbol": "Ru_i", "level": "(-1/-2)", "series": ["Capture at the levels of Ru_i in monoclinic HfO₂", "Capture at the (-1/-2) level of Ru_i in monoclinic HfO₂, alone and with a neighbouring defect", "Capture at the (-1/-2) level of interstitials in monoclinic HfO₂", "Capture at the (-1/-2) level of interstitial Ru, in several hosts"], "method": "Every value is calculated by DFT, and not measured, in our plane-wave PAW DFT code. Each is under its method's name: the screened hybrid HSE06; DD-r²SCAN, which is r²SCAN with a share of 1/ε∞ = 0.22 of unscreened exact exchange; the middle-range hybrid HISS; or plain r²SCAN, whose gap is too narrow. The cell has 144 sites, on r²SCAN's lattice, with one mean-value k-point and smooth cutoffs centred on 510 eV (HSE06 and HISS) and 540 eV (DD-r²SCAN and r²SCAN). Each charge's start came from a search of many sites, shapes and spins in r²SCAN and HSE06. HSE06 relaxed those starts. To find two states that a downhill path joins, one charge's structure is then given the other charge and relaxed. Each method relaxed both states at those spins, and followed each along the line through the minima, with closed shells kept unpolarised. Lower electronic states were searched for at both minima's structures, and not at the other points. The points take a looser SCF tolerance than the default, which moved a test's energy by under 0.2 meV. Where the carrier leaves its orbital on the defect, the difference of the two curves is extended as a straight line. Levels have Kumagai and Oba's correction (Phys. Rev. B 89, 195205), and count from that method's own band edges. The ions beyond the cell are added, as a second vibration that a point charge displaces, to the relaxation energies, Huang–Rhys factors, light, barriers and cross-sections. Cross-sections follow Alkauskas, Yan and Van de Walle (Phys. Rev. B 90, 075202), on each method's anharmonic curves. All take HSE06's electron–phonon coupling with the bands within 26 meV of the edge, uncorrected for the cell's charge, and a point charge's Sommerfeld factor at HSE06's harmonic mean mass. That analysis is by our own code. There is no spin–orbit coupling, dispersion term, vibrational entropy or narrowing of the gap by vibrations.", "lab_check": {"result": "This kind missed most of the marks that were set before it was compared with measurements. Only its levels passed. The figures are HSE06's, mostly for Si, Ge and GaN, and no gate oxide or silicon nitride was checked.", "levels": "Passed in HSE06 and DD-r²SCAN, and missed in the other two. 55 of 57 were found, and missed by 0.13 eV on average (10% of the gap), and by up to 0.67. DD-r²SCAN's missed by 0.13, HISS's by 0.18 and r²SCAN's by 0.28. Differences within a host missed by 0.14 eV, which is 90% of their mean size, though those over 0.2 eV had the right sign in 93% of pairs. The only three in oxides (Ga₂O₃ and ZnO) were all about 0.4 eV too shallow (34 to 71% of their depth). HSE06's gaps of GaN and AlN are 8% too narrow, and the other hybrids' 5 to 16% too wide. Oxides' gaps may be further off.", "relaxation_energies": "Missed. 20 were too large by 0.17 eV on average (53% of the measured mean), as an offset and not a factor, and the other hybrids' were larger still. In GaN about 0.07 eV of that comes from how the measured ones are defined. Changes within a host were good to 28%, and those over 0.1 eV had the right sign in 96% of pairs. Ten phonon energies were 37% too low, largely as they leave out the ions beyond the cell.", "light": "Missed. All 16 energies were too low, by 0.45 eV on average (17%; DD-r²SCAN's missed by 12% and HISS's by 11%) and by up to 1.3 in ZnO, though changes over 0.2 eV within a host all had the right sign. Ten widths in GaN were within 11% on average, but their order was unreliable.", "cross_sections": "Missed badly. 30 of 44 got a value. The 16 that release under three times their relaxation energy were off by a median factor of 10, and by up to 10⁵. The other 14 were off by a median factor of about 6,000, and by up to 10¹⁰ or more, nearly all too low, as were all 7 at attractive centres.", "barriers": "Missed. The cross-sections' own had a value for only 11, which missed by 0.02 eV on average, or as much as their size. Of the 16 classical barriers on the curves, 8 were under 0.1 eV, and the rest were 0.12 to 2.3 eV. So a high barrier or a small cross-section here doesn't show that the real capture is slow."}, "known_error": "A random sample, of 69 levels of 25 defects, was repeated in HSE06 in a cell about twice as large, at one k-point. In gaps over 2 eV the levels moved by 0.3% of the gap on average, the relaxation energies by 1.5% of their mean and the barriers by 5% of theirs. In narrower gaps those were 1.3%, 7% and 27%, the last mostly in a few cases. Cross-sections typically moved under twofold, but at worst by over 10⁵ (in Ge). By the later, fuller set of those repeats, about one in nine distances between the minima, and one in seven Huang–Rhys factors, moved by 10% or more. Searching 26 crossings in all coordinates changed their barriers by about 20% of their mean, and lowered 5 by over 0.1 eV. In a small cell, VASP's HSE06 repeated 172 sums of the two relaxation energies to 0.3% of their mean in the wider gaps, and to 0.5% in the narrower. In one more it ended in another electronic state, and was 55% higher. A barrier that rests on an extended curve is rough. Searching 47 defects again, with three times the random moves, found a state that was over 0.1 eV lower at 5 of their 154 stable charges (3%), all in oxides.", "definitions": "Q is the mass-weighted distance along the straight line from the higher charge's minimum (x = 0) to the lower's (x = 1). A charge's relaxation energy is its energy at the other's structure above its own minimum. Its phonon energy is from the cell's curvature along Q about that minimum, and its Huang–Rhys factor counts the phonons in its relaxation. A barrier on the curves is the least classical energy at which the two states meet, with the carrier at its band's edge. Tunnelling or a crossing off the line can make a real activation energy far lower, and a repulsive centre's field adds to it. Marcus's is (released − λ)²/4λ, for the mean relaxation energy λ, where the two are within twofold. A capture is inverted if it releases more than the final charge's relaxation energy. Light's energies are vertical ones, between the level and that band's edge. They're given where they lie in the gap and both charges keep the carrier on the defect, and don't show that it glows. A width is at half height, for a Gaussian. It takes one vibration along the line for all those in the cell, and so is narrower than they would give wherever soft and stiff ones both take part. A cross-section is for direct capture by many phonons alone, into one final structure, and is the coefficient over √(3kT/m), with the density-of-states mass. It leaves out capture through excited or hydrogen-like states, other vibrations, Auger capture and light, so a real one can be far larger. The carrier is taken to be in its band, though many oxides trap holes by themselves. A host's atom between the sites, with an empty site beside it, has sometimes just swung aside by about 1 Å, with its bonds whole. A small v is a vacancy.", "notes_with_values_in_HSE06_unless_they_name_another_method": ["In this host HSE06 traps a hole with no defect, about 0.11 eV from its band's edge. So a defect binds one only by as much as its level is deeper than that.", "Some of these results are doubtful; see the notes after them."], "band_gap_eV": {"HSE06": 5.72, "DD-r²SCAN": 6.58, "HISS": 6.58, "r²SCAN": 4.59}, "level_above_valence_band_eV": {"HSE06": 4.75, "DD-r²SCAN": 5.34, "HISS": 5.63, "r²SCAN": 3.86}, "distance_between_the_minima_u½Å": {"HSE06": 2.67, "DD-r²SCAN": 2.68, "HISS": 2.66, "r²SCAN": 2.66}, "longest_move_of_an_atom_Å": {"HSE06": 0.18, "DD-r²SCAN": 0.18, "HISS": 0.18, "r²SCAN": 0.18}, "part_of_each_relaxation_energy_from_ions_beyond_the_cell_eV": 0.28, "states": [{"charge": -1, "net_spin_μB": 1, "structure_in_HSE06": "One Ru lies between the sites, with 4 O at 2.04 to 2.28 Å and 5 Hf at 2.59 to 2.76 Å.", "relaxation_energy_eV": {"HSE06": 0.98, "DD-r²SCAN": 1.0, "HISS": 1.01, "r²SCAN": 0.94}, "phonon_energy_meV": {"HSE06": 29, "DD-r²SCAN": 29, "HISS": 30, "r²SCAN": 28}, "Huang_Rhys_factor": {"HSE06": 27.0, "DD-r²SCAN": 28.0, "HISS": 28.0, "r²SCAN": 27.0}}, {"charge": -2, "net_spin_μB": 0, "structure_in_HSE06": "One Ru lies between the sites, with 4 O at 2.03 to 2.49 Å and 6 Hf at 2.52 to 2.83 Å.", "relaxation_energy_eV": {"HSE06": 0.95, "DD-r²SCAN": 0.98, "HISS": 0.99, "r²SCAN": 0.89}, "phonon_energy_meV": {"HSE06": 29, "DD-r²SCAN": 29, "HISS": 30, "r²SCAN": 28}, "Huang_Rhys_factor": {"HSE06": 27.0, "DD-r²SCAN": 27.0, "HISS": 27.0, "r²SCAN": 25.0}}], "electron_capture": {"reaction": "Ru_i(-1) + e⁻ → Ru_i(-2)", "centre": "repulsive", "energy_released_eV": {"HSE06": 0.97, "DD-r²SCAN": 1.24, "HISS": 0.95, "r²SCAN": 0.72}, "barrier_on_the_curves_eV": {"HSE06": 0.0, "DD-r²SCAN": 0.02, "HISS": 0.0, "r²SCAN": 0.01}, "Marcus's_barrier_eV": {"HSE06": 0.0, "DD-r²SCAN": 0.02, "HISS": 0.0, "r²SCAN": 0.01}, "emitted_light_eV": {"DD-r²SCAN": 0.26}, "absorbed_light_that_frees_the_carrier_eV": {"HSE06": 1.95, "DD-r²SCAN": 2.24, "HISS": 1.96, "r²SCAN": 1.66}, "direct_multiphonon_cross_section_at_300_K_cm²": {"HSE06": 4.8e-18, "DD-r²SCAN": 3.1e-18, "HISS": 4.4e-18, "r²SCAN": 3.5e-18}, "its_range_among_the_hybrids_in_decades": 0.2, "in_HSE06": {"coupling_eV_per_u½Å": 0.0051, "coupling_taken_at": "Ru_i(-2)", "Sommerfeld_factor_at_300_K": 0.009, "coefficient_at_300_K_cm³_per_s": 4.5e-11, "cross_section_cm²": {"150 K": 1.4e-18, "450 K": 7.7e-18}, "its_activation_energy_near_300_K_eV": 0.04}}, "hole_capture": {"reaction": "Ru_i(-2) + h⁺ → Ru_i(-1)", "centre": "attractive", "energy_released_eV": {"HSE06": 4.75, "DD-r²SCAN": 5.34, "HISS": 5.63, "r²SCAN": 3.86}, "barrier_rests_on_an_extended_curve_in": "HSE06, DD-r²SCAN, HISS and r²SCAN", "barrier_on_the_curves_eV": {"HSE06": "over 2.5", "DD-r²SCAN": "over 2.5", "HISS": "over 2.5", "r²SCAN": "over 2.5"}, "Marcus's_barrier_eV": {"HSE06": "over 2.5", "DD-r²SCAN": "over 2.5", "HISS": "over 2.5", "r²SCAN": 2.37}, "emitted_light_eV": {"HSE06": 3.77, "DD-r²SCAN": 4.34, "HISS": 4.61, "r²SCAN": 2.92}, "its_width_at_0_K_eV": {"HSE06": 0.49, "DD-r²SCAN": 0.49, "HISS": 0.5, "r²SCAN": 0.48}, "absorbed_light_that_frees_the_carrier_eV": {"HSE06": 5.69, "DD-r²SCAN": 6.32}, "doubts_on_the_cross_section": "In HSE06 the capture releases over three times its relaxation energy, where one vibration gives far too little, and other routes usually take over. The coupling along the line is very weak, as it is where symmetry forbids it, so other vibrations, or a band just past the edge, may carry the capture. An attractive centre often captures much faster through its hydrogen-like states.", "direct_multiphonon_cross_section_at_300_K_cm²": {"HSE06": "under 1e-24", "DD-r²SCAN": "under 1e-24", "HISS": "under 1e-24", "r²SCAN": "under 1e-24"}, "in_HSE06": {"coupling_eV_per_u½Å": 0.0001, "coupling_taken_at": "Ru_i(-1)", "Sommerfeld_factor_at_300_K": 30.0}}, "agreement_between_methods": {"the_level_lies": {"in the gap's upper half": "HSE06, DD-r²SCAN, HISS and r²SCAN"}, "the_lower_barrier_on_the_curves_is": {"the electron's": "HSE06, DD-r²SCAN, HISS and r²SCAN"}, "the_electron's_capture_is": {"inverted": "HSE06 and DD-r²SCAN", "not inverted": "HISS and r²SCAN"}, "the_hole's_capture_is": {"inverted": "HSE06, DD-r²SCAN, HISS and r²SCAN"}, "range_of_λ_among_the_hybrids_as_percent_of_its_mean": 4}, "atoms_in_HSE06": {"orbital_that_takes_the_carrier": "By Löwdin's projections at x = 0.5 and one k-point, which can make like atoms differ, it has 70% on Ru1 (mostly d), 6% on O4 (mostly p) and 5% on Hf1 (mostly d), and 1% on the half of the atoms that is furthest from the defect.", "bonds_and_near_distances_that_change_most_Å_from_-1_to_-2": ["O4–Ru1 2.283 → 2.489", "Hf6–O4 2.199 → 2.079", "Hf1–Ru1 2.588 → 2.517", "Hf3–Ru1 2.678 → 2.622", "O7–Hf3 2.247 → 2.302", "Hf2–O2 2.345 → 2.291"], "columns": "atom | place at x = 0, in Å from the defect's middle | move to x = 1, in Å | moments at x = 0 and 1, in μB | Bader charges likewise", "nearest_atoms": ["Ru1 | 0.00 0.00 0.00 | 0.04 -0.02 0.01 | 0.80 0.00 | -0.09 -0.44", "O1 | 0.89 -1.48 -1.09 | 0.00 -0.01 -0.01 | 0.01 0.00 | -1.28 -1.28", "O2 | -1.58 0.95 1.02 | 0.03 0.01 -0.04 | 0.00 0.00 | -1.37 -1.38", "O3 | 1.44 1.67 -0.08 | -0.01 -0.01 0.01 | 0.01 0.00 | -1.33 -1.33", "O4 | -1.17 1.07 -1.64 | -0.10 0.07 -0.12 | 0.07 0.00 | -1.39 -1.39", "Hf1 | 2.49 -0.13 -0.70 | -0.02 -0.02 0.04 | 0.02 0.00 | 2.60 2.54", "Hf2 | -0.49 2.60 -0.24 | -0.01 -0.04 -0.03 | 0.00 0.00 | 2.66 2.63", "Hf3 | -0.98 -0.60 2.42 | 0.08 -0.01 -0.04 | 0.03 0.00 | 2.64 2.60", "Hf4 | -0.57 -2.66 -0.14 | 0.01 0.02 0.03 | -0.01 0.00 | 2.60 2.55", "Hf5 | -2.68 -0.18 -0.63 | 0.03 0.01 -0.03 | -0.01 0.00 | 2.66 2.64", "O5 | 0.77 0.53 2.66 | -0.02 0.06 0.09 | 0.02 0.00 | -1.37 -1.37", "O6 | 0.15 -2.21 1.82 | -0.07 -0.13 0.10 | 0.04 0.00 | -1.36 -1.36", "O7 | -2.04 0.98 3.61 | 0.00 0.01 -0.02 | 0.00 0.00 | -1.41 -1.41", "Hf6 | -2.30 2.04 -3.26 | -0.02 0.02 -0.04 | 0.02 0.00 | 2.77 2.75"]}, "curves_in_HSE06": {"columns": "x | Q in u½Å | the cell's energy in eV above its own minimum, of Ru_i(-1) | of Ru_i(-2). Brackets mark a point that the curve leaves out, as one charge's electrons are changing their state there or before it, and a dash one that wasn't obtained.", "points": ["-1.86 | -4.97 | 2.592 | –", "-1.38 | -3.67 | 1.404 | (3.104)", "-0.91 | -2.43 | 0.606 | (2.194)", "-0.45 | -1.19 | 0.143 | 1.333", "0.00 | 0.00 | 0.000 | 0.661", "0.25 | 0.67 | 0.044 | 0.377", "0.50 | 1.33 | 0.175 | 0.170", "0.75 | 2.00 | 0.393 | 0.043", "1.00 | 2.67 | 0.694 | 0.000", "1.45 | 3.88 | 1.442 | 0.145", "1.92 | 5.12 | (2.286) | 0.607", "2.38 | 6.36 | – | 1.408", "2.86 | 7.64 | – | 2.611"]}, "host_crystal": {"primitive_cell_Å": ["5.1136 0.0000 -0.0068", "0.0000 5.1816 0.0000", "-0.8647 0.0000 5.2237"], "supercell_matrix": [[-1, 2, -1], [1, 2, 1], [2, -1, -1]], "nearest_image_Å": 12.4, "means_over_directions_in_r²SCAN": {"optical_permittivity": 4.55, "static_permittivity": 17.6, "mean_longitudinal_optical_phonon_meV": 83}, "masses_of_one_band_and_valley_in_HSE06": {"electron": {"density_of_states": 1.6, "harmonic_mean": 1.3}, "hole": {"density_of_states": 3.1, "harmonic_mean": 2.7}}}, "notes_on_the_results": {"notes_with_values_in_HSE06_unless_they_name_another_method": ["Ru_i(-1) is never the lowest charge (a negative U), by at least 0.16 eV: 0 and -2 are equal at 4.91 eV from the valence band's edge."]}, "run_times": ["HSE06 relaxation and search for lower electronic states in our DFT code, 3 runs (145 atoms): 33 to 36 s each on one H200.", "HSE06 in our DFT code: both charges' relaxations, the points of both curves, and the searches for lower electronic states (145 atoms): 229 s on one H200.", "HSE06 relaxation of the perfect supercell, and band edges in the primitive cell, in our DFT code (144 atoms): 19 s on one H200.", "HSE06 electron–phonon couplings with the band edges in our DFT code (145 atoms): 152 s on one H200.", "DD-r²SCAN in our DFT code: both charges' relaxations, the points of both curves, and the searches for lower electronic states (145 atoms): 309 s on one H200.", "DD-r²SCAN relaxation of the perfect supercell, and band edges in the primitive cell, in our DFT code (144 atoms): 17 s on one H200.", "HISS in our DFT code: both charges' relaxations, the points of both curves, and the searches for lower electronic states (145 atoms): 292 s on one H200.", "HISS relaxation of the perfect supercell, and band edges in the primitive cell, in our DFT code (144 atoms): 49 s on one H200.", "r²SCAN in our DFT code: both charges' relaxations, the points of both curves, and the searches for lower electronic states (145 atoms): 1,172 s on 32 vCPUs (Intel Xeon).", "r²SCAN relaxation of the perfect supercell, and band edges in the primitive cell, in our DFT code (144 atoms): 20 s on 32 vCPUs (AMD EPYC)."]}